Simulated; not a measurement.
{"formula": "SnSe", "space_group": "Pnma", "property": "band gap under pressure", "method": {"name": "r²SCAN+rVV10, from cells of slightly less and more volume with the shape and atoms relaxed, at 0 K", "program": "dft", "known_error": "In our tests of r²SCAN on nine mostly stiff crystals without moments, the gap's dE/d ln V was on average 1.0 eV from the measured one and its dE/dP 7 meV per GPa, though a soft crystal's error per GPa can be many times that."}, "notes": ["Its molecules, chains or layers are only weakly bound to one another, so the modulus, and any slope per GPa, is rough.", "The slopes leave out spin–orbit coupling, which can change them."], "caution": "The crystal's structure or ground state is in some doubt; see the notes after the results.", "structure": {"cell": {"a": 11.528, "b": 4.121, "c": 4.577}, "sites": [["Sn", "4c", 0.1179, 0.25, 0.1162], ["Se", "4c", 0.3536, 0.25, 0.0145]], "relaxed_in": "r²SCAN+rVV10", "starting_structure": "a calculated one from the Open Quantum Materials Database"}, "values": {"gap_slope_with_pressure_meV_per_GPa": -98.4, "gap_slope_with_log_volume_eV": 2.83, "least_direct_gap_slope_with_log_volume_eV": 4.38, "hydrostatic_bulk_modulus_GPa": 28.8}, "measured": ["Measured: bulk modulus 31.1 GPa (alpha-SnSe, GeS type, orthorhombic Pnma, synchrotron powder XRD in DAC).", "Measured: bulk modulus 31 GPa (isothermal)."], "ground_state": {"method": "r²SCAN+rVV10", "program": "dft", "energy_above_hull_meV_per_atom": 0, "band_gap_eV": 0.87, "band_gap_with_spin_orbit_eV": 0.84, "magnetic_order": "none"}, "notes_on_the_results": {"notes": ["With 2% less and more volume (steps of 0.02 in ln V), and the shape and atoms relaxed, the pressure changes by +0.62 and −0.53 GPa, which is a bulk modulus of 28.8 GPa. Each 1% of volume changes a by 0.32%, b by 0.07% and c by 0.61%.", "The r²SCAN+rVV10 gap changes by −53 meV when squeezed and by +60 meV when stretched, so dE/d ln V is 2.83 eV and dE/dP is −98.4 meV per GPa.", "The least direct gap changes by −86 meV when squeezed and by +89 meV when stretched, so its dE/d ln V is 4.38 eV and its dE/dP is −152.3 meV per GPa.", "The remaining notes are on the crystal's structure and ground state.", "The crystal's relaxation began in space group Pmc2_1 with 8 atoms in the primitive cell, and ended within 0.03 Å of the higher symmetry of space group Pnma.", "At its size, the gap in r²SCAN+rVV10 is typically 20 to 40% too narrow, by our tests, and can be under half the real one."]}, "run_times": {"this_property": ["r²SCAN+rVV10 relaxation in a fixed cell, 6 runs (8 atoms, 192 k-points): from 9 s (1 step) to 21 s (5 steps) on 16 vCPUs (AMD EPYC), summing to 84 s.", "r²SCAN+rVV10 single point with band energies, 3 runs (8 atoms): from 12 s (48 k-points, bands at 40 k-points) to 14 s (50 k-points, bands at 52 k-points) on 4 vCPUs (AMD EPYC), summing to 38 s.", "Together these used 25 vCPU-minutes."]}}